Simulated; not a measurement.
{"formula": "NiAuSe2", "space_group": "R-3m", "property": "orbital make-up of the electronic states", "method": {"name": "r²SCAN, with Löwdin's projections of the states", "program": "our DFT code", "known_error": "In our tests on 61 crystals, our DFT code and VASP agreed within 0.05 eV on a centre and 1 point on a share nine times in ten, but another choice of orbitals often changes a share by 10 to 60% of itself, and typically moves a centre by 0.1 eV, or by 0.3 for an early metal's d and 0.7 for a metal's p."}, "notes": ["Our DFT code projects the states on free atoms' orbitals, made orthogonal by Löwdin's method, and our own script averages over energy, so counts and shares are approximate.", "A shell's centre is the mean energy of the middle 80% of its filled states, over all its element's atoms, and its marks are the means around their 10% and 90% points. Its count includes its share of the bonds, so a formally empty shell has one too.", "Energies are from the Fermi level, and states are counted down to −12 eV, or −17 for Se 4p. A shell may have gaps between its marks, so its centre is a mean and needn't be a level. Weight in a distant band can pull a mark far out, and the centre too.", "Densities of states are of both spins, and are converged to about 5%, except beside narrow peaks and in dips. Those at the Fermi level are averaged over about 0.1 eV, so beside a steep edge they take in its tail.", "The rest of the states lies in shells that aren't named, such as most elements' outer s, or in no orbital, as between the atoms. Most metals' empty p shells aren't projected on, so their neighbours' counts and shares take in part of that weight.", "These states are calculated without spin–orbit coupling, which would split Au 5d and Se 4p.", "The remaining notes are on the crystal's structure and ground state.", "Without a U, r²SCAN can turn an insulating sulfide or selenide with moments into a metal, as r²SCAN did GaV₄S₈ in our tests, though most such metals had no gap in HSE06 either.", "r²SCAN can give a metal moments that are too large, or that the real one lacks, and can choose the wrong order."], "caution": "The crystal's structure or ground state is in some doubt; see the notes after the results.", "structure": {"cell": {"a": 3.58, "c": 22.126}, "sites": [["Ni", "3a", 0, 0, 0], ["Au", "3b", 0, 0, 0.5], ["Se", "6c", 0, 0, 0.3906]], "relaxed_in": "r²SCAN", "starting_structure": "a calculated one from the Alexandria database"}, "values": {"filled_shells": {"Ni 3d": {"electrons_per_atom": 8.6, "centre_eV": -2.63, "lower_mark_eV": -4.5, "upper_mark_eV": -1.4}, "Au 5d": {"electrons_per_atom": 9.6, "centre_eV": -3.35, "lower_mark_eV": -5.0, "upper_mark_eV": -2.1}, "Se 4p": {"electrons_per_atom": 4.5, "centre_eV": -3.72, "lower_mark_eV": -6.3, "upper_mark_eV": -0.9}}, "states_at_the_fermi_level_per_eV_per_atom": 0.29, "mean_states_per_eV_per_atom_in_ranges_from_the_fermi_level": {"−1.5 to 0 eV": 0.54, "−0.3 to 0 eV": 0.43, "0 to 0.3 eV": 0.22, "0 to 1.5 eV": 0.4}, "shares_at_the_fermi_level_percent": {"Se 4p": 61, "Ni 3d": 24, "Au 5d": 6, "the rest": 9}, "states_at_the_fermi_level_per_eV_per_atom_of_its_element": {"Ni 3d": 0.28, "Au 5d": 0.07, "Se 4p": 0.35}}, "ground_state": {"method": "r²SCAN", "program": "our DFT code", "energy_above_hull_meV_per_atom": 24, "magnetic_order": "antiferromagnetic"}, "notes_on_the_results": {"notes": ["Within 1.5 eV of the Fermi level the density of states, per eV and atom and averaged over about 0.1 eV, is highest (1.15) at −1.35 eV. Within 1.5 eV of the Fermi level it is lowest (0.19) at +0.40 eV.", "The remaining notes are on the crystal's structure and ground state.", "The Ni ions lie on a symmetry axis and, by a rough count from the net moment, may have their d level partly filled, and no run started from a Jahn–Teller distortion that alternates from ion to ion. So r²SCAN could have missed a gap that needs such a distortion, or an order of the orbitals or charges."]}, "run_times": {"this_property": ["Our DFT code, r²SCAN single point with density of states (8 atoms, 11×11×11 k-mesh, 21×21×21 k-mesh for the density of states, spin-polarised): 2.0 min on 16 vCPUs (AMD EPYC)."]}}